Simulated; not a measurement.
{"formula": "LuAl", "space_group": "Pbcm", "property": "Bader charges", "method": {"name": "r²SCAN, with Bader's analysis of the density", "program": "our DFT code", "known_error": "In our tests on over 100 crystals, our DFT code's and VASP's mean charges of an element differed by 0.01 e in the median, and by about 0.3 e at most, in perchlorates, where our DFT code's match a calculation with all the electrons."}, "notes": ["Sites are numbered by element in the order of the structure's list, and are given only where an element's atoms differ by 0.05 e or more.", "A Bader charge is not an oxidation state: in a salt it's usually smaller, and in an alloy it also counts how the atoms share the space.", "Our own script averages the atoms' charges, and gives any maximum of the density on a bond between two like atoms of a non-metal or metalloid to those atoms.", "Electrons between the atoms, as in an electride, count as an atom's unless the density has a maximum there."], "caution": "The crystal's structure or ground state is in some doubt; see the notes after the results.", "values": {"mean_charges_e": {"Lu": 1.23, "Al": -1.23}, "charges_of_unlike_sites_e": {"Al1": -0.96, "Al2": -1.51}, "mean_basin_volumes_Å3": {"Lu": 17.8, "Al": 25.7}}, "structure": {"cell": {"a": 5.712, "b": 11.125, "c": 5.481}, "sites": [["Lu", "4d", 0.1032, 0.1691, 0.25], ["Lu", "4d", 0.3402, 0.4822, 0.25], ["Al", "4c", 0.5694, 0.25, 0], ["Al", "4d", 0.1571, 0.9038, 0.25]], "relaxed_in": "r²SCAN", "starting_structure": "a calculated one from the Materials Project"}, "ground_state": {"method": "r²SCAN", "program": "our DFT code", "energy_above_hull_meV_per_atom": 0, "magnetic_order": "none"}, "notes_on_the_results": {"notes": ["The remaining notes are on the crystal's structure and ground state.", "Only estimates put some other structures of this formula higher, so one may still be lower. They rest partly on stored DFT results in our DFT code's r²SCAN+rVV10, shifted by a fit to the scale of our DFT code's r²SCAN, and partly on a structure that a learned potential relaxed, and DFT didn't."]}, "run_times": {"this_property": ["Our DFT code, r²SCAN single point with Bader charges (16 atoms, 280 k-points): 25 s on 16 vCPUs (AMD EPYC)."]}}